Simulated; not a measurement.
{"material": "amorphous SiO₂/largely crystalline HfO₂ with an oxide layer of 75% Nb and 25% Ga", "family": "dipole layers between amorphous silica and largely crystalline hafnia", "design": {"dopant": "Ga", "codopant": "Nb", "share": 75}, "added_cations_1e14_per_cm2": {"Ga": 1.81, "Nb": 5.44}, "method": "Learned potentials made this structure. NEP89 quenched the two films, and PET-MAD relaxed them, and then, with every mass set to 25 u, melted the middle of the stack at 5000 K, held it at 3200 K for 4.5 ps, cooled it to 1400 K in 9 ps and then to 100 K, and relaxed it. r²SCAN at 500 eV (PAW, Γ point, dipole correction) then relaxed it for up to 12 steps, towards 0.12 eV/Å. Atoms tagged 0 stayed where the potentials put them, and those tagged 2 moved as one body. The undoped stacks' and crystalline oxides' values were calculated beforehand in the DFT code, with the same PAW files. A threshold shift is the vacuum step of a blank, which is the same stack with a layer of HfO₂, less this stack's.", "check_against_measurements": "This method missed its check: for six elements, differences between mean shifts were 0.32 V off, where 0.25 was allowed and predicting no change gives 0.44. That supports a large change's direction, and not its size. The other quantities are unchecked. No measured shift was compared for Ga. No measured shift was compared for Nb.", "limits": "There is no silicon channel, gate metal or fixed charge, and the layer was put at the interface by hand. The potentials have no explicit long-range electrostatics. PET-MAD's energies favour large dipoles more than r²SCAN's do, so it probably exaggerates differences between layers. The slab's free faces can set its gap. The melt's height is fixed by an assumed volume for each oxide, which the added thickness mostly repeats.", "note": "This is one small glass. Its step scatters from glass to glass by 0.6 to 1.2 V, depending on the layer, so only the mean of many is a prediction. A state's shares are as the DFT code divides it among the atoms, and another division would give other shares.", "zero_of_the_shifts": "The blank only adds HfO₂ to HfO₂, which should shift nothing, yet its vacuum step lies 0.26 ± 0.05 V from that of the stack with no layer, for an unknown cause. So the zero of these shifts is unsure by about that much, and those from the blank were mostly more negative than the measured ones. This layer's mean shift is negative from the blank and positive from the stack with no layer, so the calculation doesn't show which way it moves a threshold.", "threshold_shift_of_all_cells_V": {"mean": -0.053, "standard_error": 0.064, "cells": 125, "mean_from_the_stack_with_no_layer": 0.201}, "r2SCAN": {"vacuum_step_hafnia_less_silica_eV": -1.155, "slab_gap_eV": 3.149, "highest_filled_state_shares": {"O": 0.95, "Si": 0.0, "Hf": 0.05, "Nb": 0.0, "Ga": 0.0}, "lowest_empty_state_shares": {"O": 0.32, "Si": 0.0, "Hf": 0.04, "Nb": 0.63, "Ga": 0.0}, "threshold_shift_V": -0.307, "largest_force_left_eV_per_angstrom": 0.103, "dopants": {"Ga": {"effective_coordination_number": 3.94, "oxygen_bond_angstrom": 1.865, "share_of_its_oxygens_on_Si": 0.29, "share_of_its_oxygens_on_Hf": 0.29}, "Nb": {"effective_coordination_number": 4.74, "oxygen_bond_angstrom": 1.921, "share_of_its_oxygens_on_Si": 0.15, "share_of_its_oxygens_on_Hf": 0.58}}, "Si_O_Si_bridges": 44, "oxygens_on_one_Si": 8, "O_O_bonds": 0}, "structure_from_the_learned_potentials": {"cell_angstrom": [10.5, 10.5, 30.0], "elements": "O Si O O O O O O O O O O O Si Si Si O O Si Si O O O O Si Si O Si Si O Si O Si O O O O Si O Si Si O O O Si O O O O O Si O O O O O O O Si O Si O Si O O Si Si Si Si O O O Hf O O Hf Hf O O O O O O O O O O O O Hf O O O Hf O Hf O O O O O O Hf O Hf O O Hf Hf Hf O O Hf O O O Hf Hf O O O O Hf O Hf Hf O Hf O Hf O Hf O O Hf Hf O O O Hf O O O Hf O O O O Nb Ga O O O O O Nb O O O O Nb O Ga O Nb O Nb O O Nb", "tags": "01100111000100001100110111110001100100111000001010010110000111100011001111121122222111212221111211212221112211212222112211212122112221122211121211111111111111111111111111", "positions_angstrom": [[9.02, 7.674, 6.364], [8.219, 8.25, 12.575], [3.433, 7.587, 10.738], [6.569, 7.898, 8.973], [5.704, 0.952, 8.015], [3.377, 8.962, 12.783], [6.907, 7.359, 12.788], [2.612, 1.693, 10.128], [7.184, 9.766, 6.426], [5.627, 4.313, 5.797], [6.888, 3.154, 7.682], [1.032, 2.947, 11.741], [9.786, 10.264, 6.323], [10.114, 6.482, 6.702], [3.222, 9.884, 6.644], [6.782, 3.162, 6.054], [9.649, 7.681, 13.107], [1.8, 7.047, 13.482], [4.653, 4.762, 7.063], [9.652, 3.538, 6.338], [5.803, 6.036, 10.762], [0.83, 7.375, 11.057], [3.261, 10.345, 8.196], [5.655, 2.21, 10.093], [5.933, 6.119, 12.397], [2.105, 6.768, 10.22], [2.037, 9.702, 10.358], [0.459, 6.899, 12.581], [9.175, 4.836, 8.96], [6.327, 1.685, 5.563], [5.993, 0.391, 6.491], [7.02, 10.389, 10.121], [3.357, 9.172, 11.14], [0.166, 2.249, 6.196], [3.303, 5.57, 6.639], [0.18, 5.304, 12.564], [5.41, 5.811, 8.029], [2.508, 6.942, 7.056], [4.574, 10.177, 10.799], [3.694, 3.089, 14.131], [7.652, 8.98, 9.636], [2.224, 7.022, 8.648], [3.272, 8.268, 6.563], [9.987, 6.098, 8.294], [8.67, 9.215, 6.854], [1.891, 0.118, 6.022], [8.388, 8.419, 10.966], [4.352, 3.371, 7.9], [5.24, 2.921, 14.592], [10.084, 5.055, 5.891], [0.534, 0.724, 6.726], [9.878, 4.372, 10.312], [1.067, 7.062, 6.344], [2.295, 0.718, 12.597], [6.552, 4.863, 13.167], [8.748, 9.251, 8.476], [8.274, 3.358, 5.482], [9.363, 3.619, 7.921], [5.638, 2.512, 8.488], [3.545, 2.95, 12.49], [5.83, 0.731, 10.827], [2.855, 4.419, 14.624], [0.661, 4.432, 11.283], [4.597, 10.316, 5.923], [0.81, 0.624, 8.355], [6.348, 6.304, 9.229], [2.393, 2.063, 11.726], [3.345, 7.482, 13.571], [2.168, 0.381, 9.245], [7.698, 5.417, 9.224], [8.426, 1.665, 14.112], [1.963, 5.17, 10.56], [9.035, 2.984, 20.078], [2.018, 10.277, 19.31], [9.187, 7.782, 19.11], [1.993, 0.832, 24.085], [1.927, 8.246, 19.897], [6.06, 5.258, 16.394], [3.742, 7.231, 24.517], [3.742, 10.038, 24.458], [7.24, 10.04, 24.465], [7.244, 1.981, 24.516], [3.742, 4.788, 24.463], [7.852, 9.578, 13.46], [7.288, 3.329, 20.915], [9.173, 4.739, 19.083], [8.982, 4.835, 22.509], [0.314, 8.934, 20.873], [8.991, 7.556, 22.702], [8.991, 0.834, 24.088], [5.491, 10.083, 22.504], [3.73, 3.531, 20.888], [1.22, 4.584, 18.235], [5.406, 9.834, 20.409], [1.072, 6.388, 20.03], [1.992, 6.083, 24.09], [6.523, 8.59, 16.387], [2.924, 1.89, 14.923], [8.981, 10.084, 22.504], [4.107, 0.958, 20.36], [7.24, 4.791, 24.471], [5.491, 4.835, 22.508], [5.493, 0.833, 24.089], [5.902, 4.388, 18.931], [5.464, 2.722, 20.184], [7.177, 8.865, 20.873], [3.742, 1.979, 24.515], [0.243, 3.419, 22.99], [1.435, 1.211, 20.602], [2.1, 4.545, 20.093], [1.99, 4.83, 22.507], [6.606, 6.796, 18.416], [3.744, 8.669, 22.987], [1.993, 2.304, 22.698], [5.492, 7.556, 22.704], [1.99, 10.079, 22.502], [0.023, 6.271, 18.213], [7.596, 4.602, 17.677], [0.24, 10.038, 24.455], [0.243, 7.231, 24.515], [3.744, 8.643, 20.773], [8.062, 2.556, 18.318], [0.243, 8.668, 22.986], [5.014, 10.215, 14.706], [7.242, 3.424, 22.992], [8.957, 9.56, 20.246], [7.244, 7.232, 24.518], [3.743, 3.42, 22.989], [0.467, 3.258, 20.854], [6.882, 0.928, 17.938], [0.244, 1.98, 24.514], [8.991, 6.085, 24.093], [5.494, 2.306, 22.704], [2.183, 2.325, 19.133], [2.96, 0.016, 14.36], [5.493, 6.084, 24.093], [8.992, 2.308, 22.701], [0.241, 4.789, 24.461], [6.682, 0.94, 20.09], [3.472, 0.946, 18.329], [3.574, 5.834, 19.502], [1.992, 7.553, 22.7], [3.18, 10.29, 16.658], [7.242, 8.673, 22.99], [3.648, 8.016, 15.059], [6.961, 0.831, 16.015], [8.76, 6.23, 17.043], [0.35, 3.325, 15.776], [0.314, 9.576, 16.544], [9.325, 2.291, 15.616], [9.945, 0.984, 20.127], [8.051, 9.822, 18.394], [9.344, 8.611, 16.252], [4.448, 6.459, 13.029], [7.98, 3.628, 15.901], [6.912, 0.575, 14.086], [5.139, 2.085, 18.203], [10.091, 0.798, 16.611], [0.917, 6.121, 16.268], [4.205, 7.504, 17.509], [1.713, 4.504, 16.194], [6.142, 1.05, 12.387], [6.462, 4.242, 14.871], [5.162, 9.973, 18.295], [4.692, 8.955, 16.414], [1.055, 8.249, 17.996], [7.872, 7.864, 17.63], [3.522, 4.544, 17.134], [1.215, 9.615, 14.956], [4.693, 5.669, 17.999]]}, "structure_after_r2SCAN": {"cell_angstrom": [10.5, 10.5, 30.0], "elements": "O Si O O O O O O O O O O O Si Si Si O O Si Si O O O O Si Si O Si Si O Si O Si O O O O Si O Si Si O O O Si O O O O O Si O O O O O O O Si O Si O Si O O Si Si Si Si O O O Hf O O Hf Hf O O O O O O O O O O O O Hf O O O Hf O Hf O O O O O O Hf O Hf O O Hf Hf Hf O O Hf O O O Hf Hf O O O O Hf O Hf Hf O Hf O Hf O Hf O O Hf Hf O O O Hf O O O Hf O O O O Nb Ga O O O O O Nb O O O O Nb O Ga O Nb O Nb O O Nb", "tags": "01100111000100001100110111110001100100111000001010010110000111100011001111121122222111212221111211212221112211212222112211212122112221122211121211111111111111111111111111", "positions_angstrom": [[9.02, 7.674, 6.364], [8.229, 8.266, 12.539], [3.415, 7.571, 10.723], [6.569, 7.898, 8.973], [5.704, 0.952, 8.015], [3.415, 8.98, 12.716], [6.878, 7.431, 12.758], [2.619, 1.707, 10.086], [7.184, 9.766, 6.426], [5.627, 4.313, 5.797], [6.888, 3.154, 7.682], [1.05, 2.951, 11.739], [9.786, 10.264, 6.323], [10.114, 6.482, 6.702], [3.222, 9.884, 6.644], [6.782, 3.162, 6.054], [9.635, 7.663, 13.088], [1.818, 7.068, 13.406], [4.653, 4.762, 7.063], [9.652, 3.538, 6.338], [5.777, 6.06, 10.738], [0.795, 7.362, 11.018], [3.261, 10.345, 8.196], [5.656, 2.214, 10.081], [5.947, 6.161, 12.359], [2.084, 6.757, 10.209], [2.021, 9.7, 10.345], [0.45, 6.9, 12.553], [9.175, 4.836, 8.96], [6.327, 1.685, 5.563], [5.993, 0.391, 6.491], [7.033, 10.385, 10.101], [3.362, 9.164, 11.08], [0.166, 2.249, 6.196], [3.303, 5.57, 6.639], [0.181, 5.304, 12.556], [5.41, 5.811, 8.029], [2.508, 6.942, 7.056], [4.572, 10.156, 10.701], [3.795, 3.106, 14.028], [7.654, 8.973, 9.625], [2.224, 7.022, 8.648], [3.272, 8.268, 6.563], [9.987, 6.098, 8.294], [8.67, 9.215, 6.854], [1.891, 0.118, 6.022], [8.406, 8.394, 10.933], [4.352, 3.371, 7.9], [5.353, 2.928, 14.444], [10.084, 5.055, 5.891], [0.534, 0.724, 6.726], [9.873, 4.364, 10.312], [1.067, 7.062, 6.344], [2.32, 0.742, 12.538], [6.629, 4.899, 13.05], [8.748, 9.251, 8.476], [8.274, 3.358, 5.482], [9.363, 3.619, 7.921], [5.638, 2.512, 8.488], [3.604, 2.953, 12.396], [5.82, 0.716, 10.763], [2.969, 4.447, 14.494], [0.658, 4.429, 11.278], [4.597, 10.316, 5.923], [0.81, 0.624, 8.355], [6.348, 6.304, 9.229], [2.418, 2.086, 11.678], [3.359, 7.504, 13.508], [2.168, 0.381, 9.245], [7.698, 5.417, 9.224], [8.476, 1.731, 13.946], [1.954, 5.162, 10.549], [9.12, 3.058, 19.896], [2.096, 10.336, 19.115], [9.259, 7.837, 18.92], [2.065, 0.925, 23.861], [2.009, 8.296, 19.695], [6.113, 5.284, 16.231], [3.814, 7.324, 24.293], [3.814, 10.131, 24.234], [7.313, 10.133, 24.241], [7.316, 2.074, 24.292], [3.815, 4.882, 24.239], [7.915, 9.632, 13.369], [7.364, 3.395, 20.706], [9.245, 4.812, 18.905], [9.054, 4.928, 22.285], [0.394, 8.997, 20.658], [9.063, 7.649, 22.478], [9.064, 0.927, 23.864], [5.563, 10.176, 22.28], [3.789, 3.593, 20.667], [1.263, 4.622, 18.033], [5.472, 9.899, 20.202], [1.138, 6.447, 19.821], [2.065, 6.176, 23.866], [6.608, 8.648, 16.223], [3.046, 1.915, 14.854], [9.053, 10.177, 22.279], [4.169, 1.024, 20.154], [7.312, 4.884, 24.247], [5.563, 4.928, 22.284], [5.566, 0.926, 23.865], [5.964, 4.448, 18.769], [5.536, 2.794, 19.993], [7.248, 8.943, 20.656], [3.814, 2.072, 24.291], [0.315, 3.512, 22.766], [1.521, 1.274, 20.397], [2.172, 4.619, 19.882], [2.062, 4.924, 22.283], [6.712, 6.803, 18.216], [3.816, 8.762, 22.762], [2.065, 2.397, 22.474], [5.565, 7.649, 22.48], [2.062, 10.172, 22.278], [0.089, 6.326, 18.01], [7.668, 4.679, 17.523], [0.312, 10.131, 24.231], [0.315, 7.324, 24.291], [3.822, 8.717, 20.565], [8.138, 2.625, 18.155], [0.315, 8.761, 22.761], [5.072, 10.227, 14.6], [7.314, 3.517, 22.768], [9.039, 9.621, 20.042], [7.316, 7.325, 24.294], [3.815, 3.513, 22.765], [0.557, 3.334, 20.642], [6.973, 1.003, 17.777], [0.316, 2.072, 24.29], [9.063, 6.178, 23.869], [5.567, 2.399, 22.479], [2.24, 2.38, 18.915], [3.011, 0.034, 14.265], [5.566, 6.177, 23.869], [9.065, 2.401, 22.477], [0.313, 4.882, 24.236], [6.748, 1.006, 19.9], [3.539, 1.028, 18.124], [3.644, 5.926, 19.335], [2.064, 7.646, 22.476], [3.209, 10.305, 16.516], [7.314, 8.766, 22.765], [3.644, 8.081, 14.98], [7.002, 0.909, 15.86], [8.83, 6.278, 16.838], [0.436, 3.348, 15.573], [0.379, 9.633, 16.388], [9.396, 2.341, 15.447], [10.025, 1.051, 19.932], [8.13, 9.881, 18.202], [9.429, 8.641, 16.086], [4.47, 6.47, 13.008], [8.078, 3.686, 15.751], [6.972, 0.643, 13.958], [5.218, 2.144, 18.014], [10.128, 0.852, 16.442], [0.973, 6.156, 16.067], [4.312, 7.551, 17.357], [1.771, 4.541, 16.021], [6.088, 1.044, 12.32], [6.563, 4.257, 14.736], [5.242, 10.041, 18.098], [4.777, 9.021, 16.274], [1.132, 8.288, 17.811], [7.956, 7.916, 17.438], [3.575, 4.586, 16.997], [1.241, 9.665, 14.79], [4.761, 5.714, 17.829]]}, "run_times": ["melt and quench of 2 cells with the learned potential PET-MAD, 64 runs (170 atoms): 2,083 to 6,668 s each on 4 vCPUs (AMD EPYC, Intel Xeon).", "r²SCAN relaxation, 128 runs (170 atoms): 102 to 1,479 s each on 16 vCPUs (AMD EPYC, Intel Xeon).", "HSE06 single point, 4 runs (170 atoms): 487 to 857 s each on 16 vCPUs (AMD EPYC, Intel Xeon)."]}